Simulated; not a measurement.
{"formula": "BaSrHfZrO6", "space_group": "P2_1", "property": "refractive index and optical absorption", "method": {"name": "r²SCAN by independent particles, moved to HSE06's gap, without excitons, local fields, phonons or spin–orbit coupling", "program": "dft", "known_error": "In our tests on 54 crystals with direct gaps over 1.2 eV, it missed the refractive index measured below the gap by 3% on average, while Abbe numbers were about a quarter too high, and absorption near the edge was often only half the measured."}, "notes": ["The remaining notes are on the crystal's structure and ground state.", "The gap in r²SCAN is typically 20 to 30% too narrow, by our tests."], "values": {"refractive_index_at_long_wavelengths": 2.0, "electronic_permittivity": 4.0, "refractive_index_at_589_nm": 2.04, "refractive_index_at_589_nm_by_polarisation": {"along b": 2.03, "along c": 2.03, "along a": 2.04}, "birefringence_at_long_wavelengths": 0.011, "birefringence_at_589_nm": 0.012, "abbe_number": 40, "onset_of_direct_absorption_at_1_per_μm_eV": 5.41, "onset_above_band_gap_eV": 0.21, "onset_of_direct_absorption_at_10_per_μm_eV": 5.84, "direct_absorption_at_589_nm_per_μm": 0, "efficiency_of_an_ideal_solar_cell_0.5_μm_thick_by_direct_absorption_percent": 0.0}, "structure": {"cell": {"a": 5.881, "b": 5.869, "c": 8.274, "beta": 90.02}, "sites": [["Ba", "2a", 0.2453, 0, 0.0001], ["Sr", "2a", 0.2508, 0.9831, 0.4999], ["Hf", "2a", 0.2495, 0.4947, 0.2545], ["Zr", "2a", 0.2494, 0.4946, 0.7454], ["O", "2a", 0.0105, 0.7582, 0.7702], ["O", "2a", 0.0123, 0.7567, 0.2298], ["O", "2a", 0.186, 0.504, 0.4993], ["O", "2a", 0.293, 0.4949, 0.0012], ["O", "2a", 0.4876, 0.2353, 0.286], ["O", "2a", 0.4898, 0.2335, 0.714]], "relaxed_in": "r²SCAN", "starting_structure": "a calculated one from the Materials Project"}, "ground_state": {"method": "r²SCAN", "program": "dft", "energy_above_hull_meV_per_atom": 12, "magnetic_order": "none"}, "notes_on_the_results": {"notes": ["Every transition is moved up by 1.00 eV, which makes the least direct gap 5.21 eV, as in HSE06. That is also its band gap, to within 0.02 eV.", "The transition across r²SCAN's least direct gap, at Γ, is weak: its Kane energy 2|p|²/m is 0.01 eV, as a mean over polarisations. The first transition at that point whose mean Kane energy is 1 eV or more lies 0.22 eV higher.", "The polarisations' onsets lie close together: their spread, from where one reaches 1 per μm to where all do, is 0.05 eV.", "Up to 12 eV, the mean ε₂, smoothed, has peaks of 6.5 at 8.3 eV, 5.1 at 9.7 eV and 5.1 at 11.5 eV.", "The onsets share the error of HSE06's gap. In our tests on crystals other than halides to which it gave 4 to 6 eV, HSE06 missed 14 measured band gaps by 0.4 eV on average, nearly always too narrow, and 28 edges of absorption by as much, either way.", "The remaining notes are on the crystal's structure and ground state.", "An estimate puts this formula's other structure higher. It rests on a stored DFT result in the DFT code's r²SCAN+rVV10, shifted by a fit to the scale of the DFT code's r²SCAN. Only the shift depends on a structure that a learned potential relaxed."]}, "run_times": {"this_property": ["HSE06 single point with band energies (20 atoms, 24 k-points, bands at 5 k-points): 64 s on 16 vCPUs (AMD EPYC).", "r²SCAN single point with independent-particle optics, 2 runs (20 atoms, 75 k-points): 66 s (1 k-point for the optics, 76 empty bands) and 30 min (101 empty bands) on 4 vCPUs (AMD EPYC).", "Together these used 2.4 vCPU-hours."]}}